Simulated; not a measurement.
{"formula": "MnPd7P2", "space_group": "I4/mmm", "property": "magnetic ground state among collinear orders", "method": {"name": "r²SCAN", "program": "dft", "known_error": "On metals of V to Ni other than oxides and halides in our tests, it told rightly whether a magnet has a net moment or is an antiferromagnet in 82 of 96, made strong magnets' net moments 14% too large on average, and gave moments to 13 of 22 that have no magnetic order. Its competing phases and elements may have used any of our builds. Put on one zero, their energies agreed within 0.13 meV per atom in nine of ten, but about one magnetic run in fifty ended in another state."}, "notes": ["The moments are spins alone, and a site's is that within a sphere whose radius is about 0.4 of its atom's shortest bond.", "A label such as Pd1 counts that element's sites, in the structure's order.", "The polarisation is averaged over about 0.1 eV.", "Moments that are too large can reverse the polarisation's sign, as they do in iron.", "In our tests r²SCAN made most magnetic metals' net moments too large, a few by over half. A weak moment can be several times too large, and even a large one may not be real."], "caution": "Some of these results are doubtful; see the notes after them.", "values": {"magnetic_order": "ferromagnetic", "kind_of_order_is_decided_in_this_method": true, "net_moment_μB_per_formula_unit": 4.67, "magnetisation_T": 0.36, "site_moments_μB": {"Mn": 4.31, "Pd1": 0.14, "Pd3": 0.06}, "spin_polarisation_at_fermi_level_percent": 16, "list_of_orders": [{"order": "parallel spins", "energy_meV_per_magnetic_atom": 0}, {"order": "spins opposed in none of the Mn–Mn pairs at 3.94 Å and all at 10.11 Å", "energy_meV_per_magnetic_atom": 3.4}, {"order": "spins opposed in 1/4 of the Mn–Mn pairs at 3.94 Å and 1/4 at 10.11 Å", "energy_meV_per_magnetic_atom": 12.3}, {"order": "spins opposed in half of the Mn–Mn pairs at 3.94 Å and half at 10.11 Å", "energy_meV_per_magnetic_atom": 20}, {"order": "spins opposed in all of the Mn–Mn pairs at 3.94 Å and half at 10.11 Å", "energy_meV_per_magnetic_atom": 46}]}, "structure": {"cell": {"a": 3.94, "c": 19.409}, "sites": [["Mn", "2a", 0, 0, 0], ["Pd", "2b", 0, 0, 0.5], ["Pd", "4d", 0, 0.5, 0.25], ["Pd", "8g", 0, 0.5, 0.1035], ["P", "4e", 0, 0, 0.3292]], "relaxed_in": "r²SCAN", "starting_structure": "a calculated one from the Alexandria database"}, "ground_state": {"method": "r²SCAN", "program": "dft", "energy_above_hull_meV_per_atom": 16}, "notes_on_the_results": {"notes": ["By their coarse meshes of k-points, the list's energies can be several meV off.", "This is the lowest state found from five collinear starts. The list's distances and energies, per Mn, are from rougher runs with fewer k-points, on the structure relaxed from parallel spins. With the two compared states relaxed and with the full k-points, the best other state lies 8.3 meV per Mn higher."]}}